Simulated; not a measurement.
{"formula": "BaGa2Si2O8", "space_group": "C2/c", "property": "Bader charges", "method": {"name": "r²SCAN, with Bader's analysis of the density", "program": "our DFT code", "known_error": "In our tests on over 100 crystals, our DFT code's and VASP's mean charges of an element differed by 0.01 e in the median, and by about 0.3 e at most, in perchlorates, where our DFT code's match a calculation with all the electrons."}, "notes": ["A Bader charge is not an oxidation state: in a salt it's usually smaller, and in an alloy it also counts how the atoms share the space.", "Our own script averages the atoms' charges, and gives any maximum of the density on a bond between two like atoms of a non-metal or metalloid to those atoms.", "The remaining notes are on the crystal's structure and ground state.", "A real form can lie above another if it is made at high pressure or temperature. DFT can also misrank two forms, as r²SCAN puts rutile above anatase, and hcp Co above bcc.", "The gap in r²SCAN is typically 20 to 30% too narrow, by our tests."], "structure": {"cell": {"a": 13.497, "b": 13.243, "c": 8.75, "beta": 100.86}, "sites": [["Ba", "8f", 0.1861, 0.2499, 0.2157], ["Ga", "8f", 0.0762, 0.1239, 0.534], ["Ga", "8f", 0.1301, 0.434, 0.886], ["Si", "8f", 0.0766, 0.3621, 0.5204], ["Si", "8f", 0.1444, 0.0706, 0.9046], ["O", "8f", 0.0447, 0.3676, 0.9917], ["O", "8f", 0.0604, 0.1172, 0.9967], ["O", "8f", 0.1072, 0.2496, 0.4689], ["O", "8f", 0.1159, 0.4308, 0.3894], ["O", "8f", 0.1353, 0.051, 0.3984], ["O", "8f", 0.1376, 0.3838, 0.6951], ["O", "8f", 0.1425, 0.1187, 0.7341], ["O", "8f", 0.2499, 0.1159, 0.0043]], "relaxed_in": "r²SCAN", "starting_structure": "a measured one from the Crystallography Open Database"}, "values": {"mean_charges_e": {"Ba": 1.7, "Ga": 2.01, "Si": 3.32, "O": -1.55}, "mean_basin_volumes_Å3": {"Ba": 25.8, "Ga": 8.9, "Si": 2.8, "O": 17.8}}, "ground_state": {"method": "r²SCAN", "program": "our DFT code", "energy_above_hull_meV_per_atom": 10, "magnetic_order": "none"}, "notes_on_the_results": {"notes": ["The remaining notes are on the crystal's structure and ground state.", "The crystal lies 10 meV per atom above another structure of this formula, one built by analogy with a form of BaAl₂Si₂O₈, in space group P2_1/c."]}, "run_times": {"this_property": ["Our DFT code, r²SCAN single point with Bader charges (52 atoms, 60 k-points): 41 s on 16 vCPUs (AMD EPYC)."]}}